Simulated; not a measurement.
{"series": "F atoms in place of O in amorphous Ga–Zn oxides", "what_changes": "Zn's share of the cations, and the rate of cooling where the members' names differ in it", "about": "These values are gathered from the members' own records, and the series may have further members that aren't given here. A pair of members is compared in the methods that have both. The methods disagree on it if two put it in opposite orders, each by more than any stated margin, and it's otherwise too close to tell if one is within that margin. Signs are counted likewise. A percentage is null where the mean size is within the margin. Agreement between methods doesn't show that they're right.", "quantities": [{"quantity": "the mean over sites of the barrier of the lowest hop found at charge +1 (F moves to another place), in eV", "methods_and_checks": ["Plane-wave PAW DFT in our DFT code, in periodic amorphous cells of about 72 metal atoms that a learned potential quenched and r²SCAN relaxed. r²SCAN found the structures, and the hybrids are single points there. DD-PBE0 has 1/ε∞ of exact exchange, and HISS is a double range-separated hybrid. Each site is an O that was chosen at random, apart from its cell's others. \"HSE06, relaxed\" is no single point, but has each structure converged again in HSE06. At each charge DFT relaxed starting structures about the site. Where a first round of those gave a form of the wanted sort, with an even number of electrons, a learned potential proposed more. The lowest form of that sort was taken, which needn't be the lowest in the cell. Where hops were searched, it then settled, step by step, into any lower minimum that it reaches with its charge kept, either over less than 0.2 eV or, if that minimum is no hop away, by a way no higher than its lowest hop. The film wasn't annealed about it. At +1 it's the ion F⁻ at the chosen O's site, or within 2.5 Å of it. At −1, r²SCAN searched for a form that traps two further electrons on metals, of which one lies within 4.2 Å of that site or of the ion. Where there is none, or the level (+1/−1) lies over the conduction edge, it's a shallow donor as far as this search shows, and any such trap is at most metastable. Its starts had the ion at or beside its site, so that form and level are for an ion that has had no time to diffuse away. Parting into a neutral vacancy and a distant ion is often lower, and is estimated apart, where both were calculated. That adds the vacancy's formation energy to that of the added ion that is its cell's lowest in r²SCAN, with no interaction or barrier. Charge 0 wasn't searched, since all three traps of one electron that we tested gave it to the band in a larger cell. A hop moves the defect by over 1.5 Å, or changes which anions are bonded to each other. It keeps its charge all the way, and in r²SCAN has a barrier back of at least 0.15 eV. Ways on which the charge leaves for a band weren't aimed at, and don't count. A move of under 2.5 Å counts only if the ion both loses a metal and gains one. Changing places with an O was hardly searched. A hop may only cross the void that it's in, and leaving that can take several times as much, so the lowest doesn't show how mobile it is. Its hops were aimed at places between the film's atoms. Most leave its own site vacant, though an O may move in. Those by way of a second vacancy, which may be far lower, weren't searched. A hop's barrier is r²SCAN's highest saddle over the start, with no zero-point energy or correction for images. Where it has several, those within 0.1 eV of that one were tested too, and some lower ones, as where its prefactor is large. Its rate adds the waiting time over any of them that lengthens the wait by a quarter or more in some method. An untested one may still be the slowest. A rate is along that one way, and counts no time in any minimum but the start. A hop's end may fall further. A single hop may be undone, so these aren't the activation energies of diffusion. A hop is a site's lowest of its sort in r²SCAN, even where the defect would sooner ionise. A site has no value where none of that sort was converged, and may have none where its search suggests a lower one, so those that have one needn't be typical. Nor has it one in a method in which the hop is shallow, with a filled level at its start or a counted saddle over the conduction edge or within 0.3 eV of it. Of a site's hops that end with the same sort of bonds among anions, only the lowest counts, and none does where a lower way was left unjoined. Two sites that lead to one form and hop count once. The methods share their sites, so they can agree on a difference that is only the sites' scatter. At 14 sites of seven such defects in two compositions, r²SCAN's search was repeated with about twice the starts and paths. Two, of F and Cl in an O's place, found lower starts and hadn't ended. Of the others' 14 lowest barriers, eight stayed within 0.05 eV, and six fell, by 3 to 23%, so a lower hop is often missed. Converged again in cells four times as large, in r²SCAN at the lower cutoff, 13 barriers moved by 0.06 eV (root mean square; 4% of their mean), and one of them by about 20%. Another, which moves 26 atoms, didn't converge there. At the same structures, 94 r²SCAN barriers, none of them O₂'s, differed in VASP by 0.05 eV (root mean square; 4% of their mean), and the oxide ion's by 9%. Against the RPA at the same structures, 131 barriers of F, Cl, N₂ and the oxide ion differed by 8% in r²SCAN, 4% in HSE06, 5% in DD-PBE0 and 14% in HISS (root mean squares, over their mean of 1.3 eV). These defects' prefactors weren't tested, and nor was the harmonic approximation. We know of no measured barrier or rate that is surely this defect's, so these values are unchecked."], "members": [{"member": "In:Ga:Zn = 0:1:0, cooled at 10 K/ps", "note": "Over 13 of 16 sites, with a standard error of about 0.18.", "r²SCAN": 1.29, "HSE06": 1.32, "DD-PBE0": 1.35, "HISS": 1.41, "HSE06, relaxed": 1.32}, {"member": "In:Ga:Zn = 0:5:1, cooled at 10 K/ps", "note": "Over 14 of 16 sites, with a standard error of about 0.16.", "r²SCAN": 1.26, "HSE06": 1.29, "DD-PBE0": 1.31, "HISS": 1.34, "HSE06, relaxed": 1.29}, {"member": "In:Ga:Zn = 0:2:1, cooled at 10 K/ps", "note": "Over 16 of 16 sites, with a standard error of about 0.09.", "r²SCAN": 1.53, "HSE06": 1.56, "DD-PBE0": 1.59, "HISS": 1.67, "HSE06, relaxed": 1.56}, {"member": "In:Ga:Zn = 0:1:1, cooled at 10 K/ps", "note": "Over 16 of 16 sites, with a standard error of about 0.11.", "r²SCAN": 1.53, "HSE06": 1.59, "DD-PBE0": 1.63, "HISS": 1.72, "HSE06, relaxed": 1.59}, {"member": "In:Ga:Zn = 0:1:2, cooled at 30 K/ps", "note": "Over 11 of 14 sites, with a standard error of about 0.13. Those that have it needn't be typical.", "r²SCAN": 1.66, "HSE06": 1.74, "DD-PBE0": 1.77, "HISS": 1.85, "HSE06, relaxed": 1.74}, {"member": "In:Ga:Zn = 0:1:5, cooled at 30 K/ps", "note": "Over 13 of 14 sites, with a standard error of about 0.12.", "r²SCAN": 1.3, "HSE06": 1.37, "DD-PBE0": 1.4, "HISS": 1.49, "HSE06, relaxed": 1.37}], "agreement": {"margin": 0.25, "all methods": {"on_each_member's_sign": {"agree": 6, "disagree": 0}, "on_each_pair's_order": {"agree": 5, "disagree": 0, "too_close_to_tell": 10}}, "HSE06 against r²SCAN": {"on_each_member's_sign": {"agree": 6, "disagree": 0}, "on_each_pair's_order": {"agree": 5, "disagree": 0, "too_close_to_tell": 10}, "mean_difference": 0.05, "mean_absolute_difference_as_percent_of_the_mean_size": 3.5, "mean_absolute_difference_in_changes_between_members_as_percent_of_their_mean_size": null}, "DD-PBE0 against r²SCAN": {"on_each_member's_sign": {"agree": 6, "disagree": 0}, "on_each_pair's_order": {"agree": 5, "disagree": 0, "too_close_to_tell": 10}, "mean_difference": 0.08, "mean_absolute_difference_as_percent_of_the_mean_size": 5.6, "mean_absolute_difference_in_changes_between_members_as_percent_of_their_mean_size": null}, "HISS against r²SCAN": {"on_each_member's_sign": {"agree": 6, "disagree": 0}, "on_each_pair's_order": {"agree": 5, "disagree": 0, "too_close_to_tell": 10}, "mean_difference": 0.152, "mean_absolute_difference_as_percent_of_the_mean_size": 10.6, "mean_absolute_difference_in_changes_between_members_as_percent_of_their_mean_size": null}, "HSE06, relaxed against r²SCAN": {"on_each_member's_sign": {"agree": 6, "disagree": 0}, "on_each_pair's_order": {"agree": 5, "disagree": 0, "too_close_to_tell": 10}, "mean_difference": 0.05, "mean_absolute_difference_as_percent_of_the_mean_size": 3.5, "mean_absolute_difference_in_changes_between_members_as_percent_of_their_mean_size": null}}}, {"quantity": "the mean over sites of log10 of the rate per second of the lowest hop found at charge +1 (F moves to another place), at 400 °C", "methods_and_checks": ["Plane-wave PAW DFT in our DFT code, in periodic amorphous cells of about 72 metal atoms that a learned potential quenched and r²SCAN relaxed. r²SCAN found the structures, and the hybrids are single points there. DD-PBE0 has 1/ε∞ of exact exchange, and HISS is a double range-separated hybrid. Each site is an O that was chosen at random, apart from its cell's others. \"HSE06, relaxed\" is no single point, but has each structure converged again in HSE06. At each charge DFT relaxed starting structures about the site. Where a first round of those gave a form of the wanted sort, with an even number of electrons, a learned potential proposed more. The lowest form of that sort was taken, which needn't be the lowest in the cell. Where hops were searched, it then settled, step by step, into any lower minimum that it reaches with its charge kept, either over less than 0.2 eV or, if that minimum is no hop away, by a way no higher than its lowest hop. The film wasn't annealed about it. At +1 it's the ion F⁻ at the chosen O's site, or within 2.5 Å of it. At −1, r²SCAN searched for a form that traps two further electrons on metals, of which one lies within 4.2 Å of that site or of the ion. Where there is none, or the level (+1/−1) lies over the conduction edge, it's a shallow donor as far as this search shows, and any such trap is at most metastable. Its starts had the ion at or beside its site, so that form and level are for an ion that has had no time to diffuse away. Parting into a neutral vacancy and a distant ion is often lower, and is estimated apart, where both were calculated. That adds the vacancy's formation energy to that of the added ion that is its cell's lowest in r²SCAN, with no interaction or barrier. Charge 0 wasn't searched, since all three traps of one electron that we tested gave it to the band in a larger cell. A hop moves the defect by over 1.5 Å, or changes which anions are bonded to each other. It keeps its charge all the way, and in r²SCAN has a barrier back of at least 0.15 eV. Ways on which the charge leaves for a band weren't aimed at, and don't count. A move of under 2.5 Å counts only if the ion both loses a metal and gains one. Changing places with an O was hardly searched. A hop may only cross the void that it's in, and leaving that can take several times as much, so the lowest doesn't show how mobile it is. Its hops were aimed at places between the film's atoms. Most leave its own site vacant, though an O may move in. Those by way of a second vacancy, which may be far lower, weren't searched. A hop's barrier is r²SCAN's highest saddle over the start, with no zero-point energy or correction for images. Where it has several, those within 0.1 eV of that one were tested too, and some lower ones, as where its prefactor is large. Its rate adds the waiting time over any of them that lengthens the wait by a quarter or more in some method. An untested one may still be the slowest. A rate is along that one way, and counts no time in any minimum but the start. A hop's end may fall further. A single hop may be undone, so these aren't the activation energies of diffusion. A hop is a site's lowest of its sort in r²SCAN, even where the defect would sooner ionise. A site has no value where none of that sort was converged, and may have none where its search suggests a lower one, so those that have one needn't be typical. Nor has it one in a method in which the hop is shallow, with a filled level at its start or a counted saddle over the conduction edge or within 0.3 eV of it. Of a site's hops that end with the same sort of bonds among anions, only the lowest counts, and none does where a lower way was left unjoined. Rates are from harmonic transition-state theory with quantum modes and no thermal expansion, times Skodje and Truhlar's tunnelling factor for a parabolic barrier. A prefactor is one saddle's rate divided by exp(−barrier/kT), so it includes the zero-point energy, which the barrier leaves out. Every method's rate has r²SCAN's prefactor, in which any other mode within 15 cm⁻¹ of zero counts as 15. Two sites that lead to one form and hop count once. The methods share their sites, so they can agree on a difference that is only the sites' scatter. At 14 sites of seven such defects in two compositions, r²SCAN's search was repeated with about twice the starts and paths. Two, of F and Cl in an O's place, found lower starts and hadn't ended. Of the others' 14 lowest barriers, eight stayed within 0.05 eV, and six fell, by 3 to 23%, so a lower hop is often missed. Converged again in cells four times as large, in r²SCAN at the lower cutoff, 13 barriers moved by 0.06 eV (root mean square; 4% of their mean), and one of them by about 20%. Another, which moves 26 atoms, didn't converge there. At the same structures, 94 r²SCAN barriers, none of them O₂'s, differed in VASP by 0.05 eV (root mean square; 4% of their mean), and the oxide ion's by 9%. Against the RPA at the same structures, 131 barriers of F, Cl, N₂ and the oxide ion differed by 8% in r²SCAN, 4% in HSE06, 5% in DD-PBE0 and 14% in HISS (root mean squares, over their mean of 1.3 eV). These defects' prefactors weren't tested, and nor was the harmonic approximation. We know of no measured barrier or rate that is surely this defect's, so these values are unchecked."], "members": [{"member": "In:Ga:Zn = 0:1:0, cooled at 10 K/ps", "note": "Over 12 of 16 sites, with a standard error of about 1.36. Those that have it needn't be typical.", "r²SCAN": 3.0, "HSE06": 2.9, "DD-PBE0": 2.7, "HISS": 2.3, "HSE06, relaxed": 2.9}, {"member": "In:Ga:Zn = 0:5:1, cooled at 10 K/ps", "note": "Over 14 of 16 sites, with a standard error of about 1.23.", "r²SCAN": 3.8, "HSE06": 3.6, "DD-PBE0": 3.5, "HISS": 3.2, "HSE06, relaxed": 3.6}, {"member": "In:Ga:Zn = 0:2:1, cooled at 10 K/ps", "note": "Over 16 of 16 sites, with a standard error of about 0.67.", "r²SCAN": 1.5, "HSE06": 1.3, "DD-PBE0": 1.1, "HISS": 0.5, "HSE06, relaxed": 1.3}, {"member": "In:Ga:Zn = 0:1:1, cooled at 10 K/ps", "note": "Over 16 of 16 sites, with a standard error of about 0.84.", "r²SCAN": 1.9, "HSE06": 1.4, "DD-PBE0": 1.1, "HISS": 0.4, "HSE06, relaxed": 1.4}, {"member": "In:Ga:Zn = 0:1:2, cooled at 30 K/ps", "note": "Over 11 of 14 sites, with a standard error of about 0.90. Those that have it needn't be typical.", "r²SCAN": 0.9, "HSE06": 0.3, "DD-PBE0": 0.1, "HISS": -0.5, "HSE06, relaxed": 0.3}, {"member": "In:Ga:Zn = 0:1:5, cooled at 30 K/ps", "note": "Over 13 of 14 sites, with a standard error of about 0.96.", "r²SCAN": 3.5, "HSE06": 3.1, "DD-PBE0": 2.8, "HISS": 2.1, "HSE06, relaxed": 3.1}], "agreement": {"margin": 1.93, "all methods": {"on_each_member's_sign": {"agree": 3, "disagree": 0, "too_close_to_tell": 3}, "on_each_pair's_order": {"agree": 4, "disagree": 0, "too_close_to_tell": 11}}, "HSE06 against r²SCAN": {"on_each_member's_sign": {"agree": 3, "disagree": 0, "too_close_to_tell": 3}, "on_each_pair's_order": {"agree": 4, "disagree": 0, "too_close_to_tell": 11}, "mean_difference": -0.333, "mean_absolute_difference_as_percent_of_the_mean_size": 13.7, "mean_absolute_difference_in_changes_between_members_as_percent_of_their_mean_size": null}, "DD-PBE0 against r²SCAN": {"on_each_member's_sign": {"agree": 3, "disagree": 0, "too_close_to_tell": 3}, "on_each_pair's_order": {"agree": 4, "disagree": 0, "too_close_to_tell": 11}, "mean_difference": -0.55, "mean_absolute_difference_as_percent_of_the_mean_size": 22.6, "mean_absolute_difference_in_changes_between_members_as_percent_of_their_mean_size": null}, "HISS against r²SCAN": {"on_each_member's_sign": {"agree": 3, "disagree": 0, "too_close_to_tell": 3}, "on_each_pair's_order": {"agree": 4, "disagree": 0, "too_close_to_tell": 11}, "mean_difference": -1.1, "mean_absolute_difference_as_percent_of_the_mean_size": 45.2, "mean_absolute_difference_in_changes_between_members_as_percent_of_their_mean_size": null}, "HSE06, relaxed against r²SCAN": {"on_each_member's_sign": {"agree": 3, "disagree": 0, "too_close_to_tell": 3}, "on_each_pair's_order": {"agree": 4, "disagree": 0, "too_close_to_tell": 11}, "mean_difference": -0.333, "mean_absolute_difference_as_percent_of_the_mean_size": 13.7, "mean_absolute_difference_in_changes_between_members_as_percent_of_their_mean_size": null}}}, {"quantity": "the mean over sites of the level (+1/−1) from the conduction edge, in eV", "methods_and_checks": ["Plane-wave PAW DFT in our DFT code, in periodic amorphous cells of about 72 metal atoms that a learned potential quenched and r²SCAN relaxed. r²SCAN found the structures, and the hybrids are single points there. DD-PBE0 has 1/ε∞ of exact exchange, and HISS is a double range-separated hybrid. Each site is an O that was chosen at random, apart from its cell's others. \"HSE06, relaxed\" is no single point, but has each structure converged again in HSE06. At each charge DFT relaxed starting structures about the site. Where a first round of those gave a form of the wanted sort, with an even number of electrons, a learned potential proposed more. The lowest form of that sort was taken, which needn't be the lowest in the cell. Where hops were searched, it then settled, step by step, into any lower minimum that it reaches with its charge kept, either over less than 0.2 eV or, if that minimum is no hop away, by a way no higher than its lowest hop. The film wasn't annealed about it. At +1 it's the ion F⁻ at the chosen O's site, or within 2.5 Å of it. At −1, r²SCAN searched for a form that traps two further electrons on metals, of which one lies within 4.2 Å of that site or of the ion. Where there is none, or the level (+1/−1) lies over the conduction edge, it's a shallow donor as far as this search shows, and any such trap is at most metastable. Its starts had the ion at or beside its site, so that form and level are for an ion that has had no time to diffuse away. Parting into a neutral vacancy and a distant ion is often lower, and is estimated apart, where both were calculated. That adds the vacancy's formation energy to that of the added ion that is its cell's lowest in r²SCAN, with no interaction or barrier. Charge 0 wasn't searched, since all three traps of one electron that we tested gave it to the band in a larger cell. A formation energy has the Fermi level at the same method's conduction edge, counts F from ½F₂ and O from ½O₂ at rest, and has Kumagai and Oba's correction for a charge's images. A level (q/q′) is the Fermi level at which those charges' lowest forms tie. Unless they say otherwise, levels are counted from the same method's conduction edge in the perfect cell, with its atoms at rest, so a positive one is in the band. The valence edge is that cell's highest filled level, and a level under it means that the holes would rather be in the band. Two charges' forms may lie at different places, and what is calculated from both then includes the energy of that move. A site that has no such form, as one that traps nothing, has no value. Two sites that lead to one form count once. The methods share their sites, so they can agree on a difference that is only the sites' scatter. At 30 sites of ten such defects in three compositions, r²SCAN's search was repeated with up to twice the starts and other random shakes. Of their 55 forms, 51 kept their energy within 0.05 eV. The other four differed by 0.3 to 0.5 eV (20 to 35% of r²SCAN's mean gap), two each way, so a search can miss a lower form. The two that fell were among the five traps beside F or Cl, so the level (+1/−1) may well be too high, there by 0.15 eV. In cells four times as large, relaxed again in r²SCAN at the lower cutoff and with no new search, 55 formation energies moved by 0.13 eV, and 39 levels by 0.12 (root mean squares; both about 9% of that gap). Those of charged added O, of two holes and of two trapped electrons moved by up to 0.5. At the same structures, 16 r²SCAN levels differed in VASP by 0.04 eV, and 47 formation energies by 0.08 (root mean squares; 3 and 6% of that gap). From each method's conduction edge, 27 two-electron levels of added O, and of N, F or Cl in an O's place, lay on average 0.60 eV higher in r²SCAN than in the RPA with G₀W₀'s edge, and 0.42 higher in HSE06 (20 and 14% of G₀W₀'s gap). DD-PBE0's and HISS's differed from the RPA's by 2 and 4% of it (root mean squares). No energy or level of this defect in an amorphous film was compared with a measurement, so those and their trends with composition are unchecked. In crystals, the enthalpies of making ZnF₂ and GaF₃ from their metals' oxides and F₂, with O₂ given off, were compared with measured ones, at 298 K and with r²SCAN's harmonic modes. HSE06's were 2.5% off (0.05 eV for each F; a root mean square), within our bar of 0.2 eV, r²SCAN's and DD-PBE0's 3%, and HISS's 6%. In crystalline In₂O₃ and ZnO, r²SCAN's search found no form that traps further electrons. That agrees with measured films of In₂O₃ and (Mg,Zn)O, in which F is a shallow donor, though most of their F gives no carrier. HSE06's gap of amorphous InGaZnO₄ is 21% under measured ones, and DD-PBE0's and HISS's are 8 to 9% over."], "members": [{"member": "In:Ga:Zn = 0:1:0, cooled at 10 K/ps", "note": "Over 16 of 16 sites, with a standard error of about 0.05. Hops were searched at 16 sites, which lets a form settle lower.", "r²SCAN": 0.26, "HSE06": 0.01, "DD-PBE0": -0.51, "HISS": -0.34, "HSE06, relaxed": -0.02}, {"member": "In:Ga:Zn = 0:5:1, cooled at 10 K/ps", "note": "Over 15 of 16 sites, with a standard error of about 0.07. Hops were searched at 16 sites, which lets a form settle lower.", "r²SCAN": 0.31, "HSE06": 0.06, "DD-PBE0": -0.46, "HISS": -0.26, "HSE06, relaxed": 0.04}, {"member": "In:Ga:Zn = 0:2:1, cooled at 10 K/ps", "note": "Over 16 of 16 sites, with a standard error of about 0.07. Hops were searched at 16 sites, which lets a form settle lower.", "r²SCAN": 0.5, "HSE06": 0.27, "DD-PBE0": -0.25, "HISS": 0.0, "HSE06, relaxed": 0.25}, {"member": "In:Ga:Zn = 0:1:1, cooled at 10 K/ps", "note": "Over 15 of 16 sites, with a standard error of about 0.06. At 3 of the 15 the trap is shallow in r²SCAN, and a larger cell may not hold it. Hops were searched at 16 sites, which lets a form settle lower.", "r²SCAN": 0.45, "HSE06": 0.21, "DD-PBE0": -0.29, "HISS": -0.08, "HSE06, relaxed": 0.19}, {"member": "In:Ga:Zn = 0:1:2, cooled at 30 K/ps", "note": "Over 14 of 14 sites, with a standard error of about 0.07. At 5 of the 14 the trap is shallow in r²SCAN, and a larger cell may not hold it. Hops were searched at 14 sites, which lets a form settle lower.", "r²SCAN": 0.61, "HSE06": 0.39, "DD-PBE0": -0.08, "HISS": 0.16, "HSE06, relaxed": 0.37}, {"member": "In:Ga:Zn = 0:1:5, cooled at 30 K/ps", "note": "Over 14 of 14 sites, with a standard error of about 0.07. At 4 of the 14 the trap is shallow in r²SCAN, and a larger cell may not hold it. Hops were searched at 14 sites, which lets a form settle lower.", "r²SCAN": 0.65, "HSE06": 0.41, "DD-PBE0": -0.01, "HISS": 0.16, "HSE06, relaxed": 0.4}], "agreement": {"margin": 0.1, "all methods": {"on_each_member's_sign": {"agree": 0, "disagree": 4, "too_close_to_tell": 2}, "on_each_pair's_order": {"agree": 12, "disagree": 0, "too_close_to_tell": 3}}, "HSE06 against r²SCAN": {"on_each_member's_sign": {"agree": 4, "disagree": 0, "too_close_to_tell": 2}, "on_each_pair's_order": {"agree": 12, "disagree": 0, "too_close_to_tell": 3}, "mean_difference": -0.238, "mean_absolute_difference_as_percent_of_the_mean_size": 51.4, "mean_absolute_difference_in_changes_between_members_as_percent_of_their_mean_size": 7.2}, "DD-PBE0 against r²SCAN": {"on_each_member's_sign": {"agree": 0, "disagree": 4, "too_close_to_tell": 2}, "on_each_pair's_order": {"agree": 12, "disagree": 0, "too_close_to_tell": 3}, "mean_difference": -0.73, "mean_absolute_difference_as_percent_of_the_mean_size": 157.6, "mean_absolute_difference_in_changes_between_members_as_percent_of_their_mean_size": 27.6}, "HISS against r²SCAN": {"on_each_member's_sign": {"agree": 2, "disagree": 2, "too_close_to_tell": 2}, "on_each_pair's_order": {"agree": 12, "disagree": 0, "too_close_to_tell": 3}, "mean_difference": -0.523, "mean_absolute_difference_as_percent_of_the_mean_size": 112.9, "mean_absolute_difference_in_changes_between_members_as_percent_of_their_mean_size": 35.2}, "HSE06, relaxed against r²SCAN": {"on_each_member's_sign": {"agree": 4, "disagree": 0, "too_close_to_tell": 2}, "on_each_pair's_order": {"agree": 12, "disagree": 0, "too_close_to_tell": 3}, "mean_difference": -0.258, "mean_absolute_difference_as_percent_of_the_mean_size": 55.8, "mean_absolute_difference_in_changes_between_members_as_percent_of_their_mean_size": 9.3}}}, {"quantity": "the mean over sites of the formation energy at charge +1, in eV", "methods_and_checks": ["Plane-wave PAW DFT in our DFT code, in periodic amorphous cells of about 72 metal atoms that a learned potential quenched and r²SCAN relaxed. r²SCAN found the structures, and the hybrids are single points there. DD-PBE0 has 1/ε∞ of exact exchange, and HISS is a double range-separated hybrid. Each site is an O that was chosen at random, apart from its cell's others. \"HSE06, relaxed\" is no single point, but has each structure converged again in HSE06. At each charge DFT relaxed starting structures about the site. Where a first round of those gave a form of the wanted sort, with an even number of electrons, a learned potential proposed more. The lowest form of that sort was taken, which needn't be the lowest in the cell. Where hops were searched, it then settled, step by step, into any lower minimum that it reaches with its charge kept, either over less than 0.2 eV or, if that minimum is no hop away, by a way no higher than its lowest hop. The film wasn't annealed about it. At +1 it's the ion F⁻ at the chosen O's site, or within 2.5 Å of it. At −1, r²SCAN searched for a form that traps two further electrons on metals, of which one lies within 4.2 Å of that site or of the ion. Where there is none, or the level (+1/−1) lies over the conduction edge, it's a shallow donor as far as this search shows, and any such trap is at most metastable. Its starts had the ion at or beside its site, so that form and level are for an ion that has had no time to diffuse away. Parting into a neutral vacancy and a distant ion is often lower, and is estimated apart, where both were calculated. That adds the vacancy's formation energy to that of the added ion that is its cell's lowest in r²SCAN, with no interaction or barrier. Charge 0 wasn't searched, since all three traps of one electron that we tested gave it to the band in a larger cell. A formation energy has the Fermi level at the same method's conduction edge, counts F from ½F₂ and O from ½O₂ at rest, and has Kumagai and Oba's correction for a charge's images. A level (q/q′) is the Fermi level at which those charges' lowest forms tie. Unless they say otherwise, levels are counted from the same method's conduction edge in the perfect cell, with its atoms at rest, so a positive one is in the band. The valence edge is that cell's highest filled level, and a level under it means that the holes would rather be in the band. Two charges' forms may lie at different places, and what is calculated from both then includes the energy of that move. A site that has no such form, as one that traps nothing, has no value. Two sites that lead to one form count once. The methods share their sites, so they can agree on a difference that is only the sites' scatter. At 30 sites of ten such defects in three compositions, r²SCAN's search was repeated with up to twice the starts and other random shakes. Of their 55 forms, 51 kept their energy within 0.05 eV. The other four differed by 0.3 to 0.5 eV (20 to 35% of r²SCAN's mean gap), two each way, so a search can miss a lower form. The two that fell were among the five traps beside F or Cl, so the level (+1/−1) may well be too high, there by 0.15 eV. In cells four times as large, relaxed again in r²SCAN at the lower cutoff and with no new search, 55 formation energies moved by 0.13 eV, and 39 levels by 0.12 (root mean squares; both about 9% of that gap). Those of charged added O, of two holes and of two trapped electrons moved by up to 0.5. At the same structures, 16 r²SCAN levels differed in VASP by 0.04 eV, and 47 formation energies by 0.08 (root mean squares; 3 and 6% of that gap). From each method's conduction edge, 27 two-electron levels of added O, and of N, F or Cl in an O's place, lay on average 0.60 eV higher in r²SCAN than in the RPA with G₀W₀'s edge, and 0.42 higher in HSE06 (20 and 14% of G₀W₀'s gap). DD-PBE0's and HISS's differed from the RPA's by 2 and 4% of it (root mean squares). No energy or level of this defect in an amorphous film was compared with a measurement, so those and their trends with composition are unchecked. In crystals, the enthalpies of making ZnF₂ and GaF₃ from their metals' oxides and F₂, with O₂ given off, were compared with measured ones, at 298 K and with r²SCAN's harmonic modes. HSE06's were 2.5% off (0.05 eV for each F; a root mean square), within our bar of 0.2 eV, r²SCAN's and DD-PBE0's 3%, and HISS's 6%. In crystalline In₂O₃ and ZnO, r²SCAN's search found no form that traps further electrons. That agrees with measured films of In₂O₃ and (Mg,Zn)O, in which F is a shallow donor, though most of their F gives no carrier. HSE06's gap of amorphous InGaZnO₄ is 21% under measured ones, and DD-PBE0's and HISS's are 8 to 9% over."], "members": [{"member": "In:Ga:Zn = 0:1:0, cooled at 10 K/ps", "note": "Over 16 of 16 sites, with a standard error of about 0.08. Hops were searched at 16 sites, which lets a form settle lower.", "r²SCAN": 0.05, "HSE06": 0.37, "DD-PBE0": 0.91, "HISS": 0.84, "HSE06, relaxed": 0.4}, {"member": "In:Ga:Zn = 0:5:1, cooled at 10 K/ps", "note": "Over 16 of 16 sites, with a standard error of about 0.10. Hops were searched at 16 sites, which lets a form settle lower.", "r²SCAN": -0.17, "HSE06": 0.12, "DD-PBE0": 0.65, "HISS": 0.53, "HSE06, relaxed": 0.14}, {"member": "In:Ga:Zn = 0:2:1, cooled at 10 K/ps", "note": "Over 16 of 16 sites, with a standard error of about 0.11. Hops were searched at 16 sites, which lets a form settle lower.", "r²SCAN": -0.37, "HSE06": -0.08, "DD-PBE0": 0.45, "HISS": 0.3, "HSE06, relaxed": -0.06}, {"member": "In:Ga:Zn = 0:1:1, cooled at 10 K/ps", "note": "Over 16 of 16 sites, with a standard error of about 0.08. Hops were searched at 16 sites, which lets a form settle lower.", "r²SCAN": -0.35, "HSE06": -0.05, "DD-PBE0": 0.44, "HISS": 0.31, "HSE06, relaxed": -0.04}, {"member": "In:Ga:Zn = 0:1:2, cooled at 30 K/ps", "note": "Over 14 of 14 sites, with a standard error of about 0.11. Hops were searched at 14 sites, which lets a form settle lower.", "r²SCAN": -0.8, "HSE06": -0.54, "DD-PBE0": -0.07, "HISS": -0.25, "HSE06, relaxed": -0.53}, {"member": "In:Ga:Zn = 0:1:5, cooled at 30 K/ps", "note": "Over 14 of 14 sites, with a standard error of about 0.10. Hops were searched at 14 sites, which lets a form settle lower.", "r²SCAN": -0.89, "HSE06": -0.6, "DD-PBE0": -0.17, "HISS": -0.25, "HSE06, relaxed": -0.59}], "agreement": {"margin": 0.16, "all methods": {"on_each_member's_sign": {"agree": 1, "disagree": 3, "too_close_to_tell": 2}, "on_each_pair's_order": {"agree": 13, "disagree": 0, "too_close_to_tell": 2}}, "HSE06 against r²SCAN": {"on_each_member's_sign": {"agree": 2, "disagree": 0, "too_close_to_tell": 4}, "on_each_pair's_order": {"agree": 13, "disagree": 0, "too_close_to_tell": 2}, "mean_difference": 0.292, "mean_absolute_difference_as_percent_of_the_mean_size": 66.5, "mean_absolute_difference_in_changes_between_members_as_percent_of_their_mean_size": 5.0}, "DD-PBE0 against r²SCAN": {"on_each_member's_sign": {"agree": 1, "disagree": 3, "too_close_to_tell": 2}, "on_each_pair's_order": {"agree": 13, "disagree": 0, "too_close_to_tell": 2}, "mean_difference": 0.79, "mean_absolute_difference_as_percent_of_the_mean_size": 180.2, "mean_absolute_difference_in_changes_between_members_as_percent_of_their_mean_size": 15.1}, "HISS against r²SCAN": {"on_each_member's_sign": {"agree": 2, "disagree": 3, "too_close_to_tell": 1}, "on_each_pair's_order": {"agree": 13, "disagree": 0, "too_close_to_tell": 2}, "mean_difference": 0.668, "mean_absolute_difference_as_percent_of_the_mean_size": 152.5, "mean_absolute_difference_in_changes_between_members_as_percent_of_their_mean_size": 21.0}, "HSE06, relaxed against r²SCAN": {"on_each_member's_sign": {"agree": 2, "disagree": 0, "too_close_to_tell": 4}, "on_each_pair's_order": {"agree": 13, "disagree": 0, "too_close_to_tell": 2}, "mean_difference": 0.308, "mean_absolute_difference_as_percent_of_the_mean_size": 70.3, "mean_absolute_difference_in_changes_between_members_as_percent_of_their_mean_size": 6.5}}}, {"quantity": "the mean over sites of the formation energy at charge −1, in eV", "methods_and_checks": ["Plane-wave PAW DFT in our DFT code, in periodic amorphous cells of about 72 metal atoms that a learned potential quenched and r²SCAN relaxed. r²SCAN found the structures, and the hybrids are single points there. DD-PBE0 has 1/ε∞ of exact exchange, and HISS is a double range-separated hybrid. Each site is an O that was chosen at random, apart from its cell's others. \"HSE06, relaxed\" is no single point, but has each structure converged again in HSE06. At each charge DFT relaxed starting structures about the site. Where a first round of those gave a form of the wanted sort, with an even number of electrons, a learned potential proposed more. The lowest form of that sort was taken, which needn't be the lowest in the cell. Where hops were searched, it then settled, step by step, into any lower minimum that it reaches with its charge kept, either over less than 0.2 eV or, if that minimum is no hop away, by a way no higher than its lowest hop. The film wasn't annealed about it. At +1 it's the ion F⁻ at the chosen O's site, or within 2.5 Å of it. At −1, r²SCAN searched for a form that traps two further electrons on metals, of which one lies within 4.2 Å of that site or of the ion. Where there is none, or the level (+1/−1) lies over the conduction edge, it's a shallow donor as far as this search shows, and any such trap is at most metastable. Its starts had the ion at or beside its site, so that form and level are for an ion that has had no time to diffuse away. Parting into a neutral vacancy and a distant ion is often lower, and is estimated apart, where both were calculated. That adds the vacancy's formation energy to that of the added ion that is its cell's lowest in r²SCAN, with no interaction or barrier. Charge 0 wasn't searched, since all three traps of one electron that we tested gave it to the band in a larger cell. A formation energy has the Fermi level at the same method's conduction edge, counts F from ½F₂ and O from ½O₂ at rest, and has Kumagai and Oba's correction for a charge's images. A level (q/q′) is the Fermi level at which those charges' lowest forms tie. Unless they say otherwise, levels are counted from the same method's conduction edge in the perfect cell, with its atoms at rest, so a positive one is in the band. The valence edge is that cell's highest filled level, and a level under it means that the holes would rather be in the band. Two charges' forms may lie at different places, and what is calculated from both then includes the energy of that move. A site that has no such form, as one that traps nothing, has no value. Two sites that lead to one form count once. The methods share their sites, so they can agree on a difference that is only the sites' scatter. At 30 sites of ten such defects in three compositions, r²SCAN's search was repeated with up to twice the starts and other random shakes. Of their 55 forms, 51 kept their energy within 0.05 eV. The other four differed by 0.3 to 0.5 eV (20 to 35% of r²SCAN's mean gap), two each way, so a search can miss a lower form. The two that fell were among the five traps beside F or Cl, so the level (+1/−1) may well be too high, there by 0.15 eV. In cells four times as large, relaxed again in r²SCAN at the lower cutoff and with no new search, 55 formation energies moved by 0.13 eV, and 39 levels by 0.12 (root mean squares; both about 9% of that gap). Those of charged added O, of two holes and of two trapped electrons moved by up to 0.5. At the same structures, 16 r²SCAN levels differed in VASP by 0.04 eV, and 47 formation energies by 0.08 (root mean squares; 3 and 6% of that gap). From each method's conduction edge, 27 two-electron levels of added O, and of N, F or Cl in an O's place, lay on average 0.60 eV higher in r²SCAN than in the RPA with G₀W₀'s edge, and 0.42 higher in HSE06 (20 and 14% of G₀W₀'s gap). DD-PBE0's and HISS's differed from the RPA's by 2 and 4% of it (root mean squares). No energy or level of this defect in an amorphous film was compared with a measurement, so those and their trends with composition are unchecked. In crystals, the enthalpies of making ZnF₂ and GaF₃ from their metals' oxides and F₂, with O₂ given off, were compared with measured ones, at 298 K and with r²SCAN's harmonic modes. HSE06's were 2.5% off (0.05 eV for each F; a root mean square), within our bar of 0.2 eV, r²SCAN's and DD-PBE0's 3%, and HISS's 6%. In crystalline In₂O₃ and ZnO, r²SCAN's search found no form that traps further electrons. That agrees with measured films of In₂O₃ and (Mg,Zn)O, in which F is a shallow donor, though most of their F gives no carrier. HSE06's gap of amorphous InGaZnO₄ is 21% under measured ones, and DD-PBE0's and HISS's are 8 to 9% over."], "members": [{"member": "In:Ga:Zn = 0:1:0, cooled at 10 K/ps", "note": "Over 16 of 16 sites, with a standard error of about 0.09. Hops were searched at 16 sites, which lets a form settle lower.", "r²SCAN": 0.57, "HSE06": 0.38, "DD-PBE0": -0.11, "HISS": 0.16, "HSE06, relaxed": 0.36}, {"member": "In:Ga:Zn = 0:5:1, cooled at 10 K/ps", "note": "Over 15 of 16 sites, with a standard error of about 0.11. Hops were searched at 16 sites, which lets a form settle lower.", "r²SCAN": 0.48, "HSE06": 0.27, "DD-PBE0": -0.23, "HISS": 0.04, "HSE06, relaxed": 0.25}, {"member": "In:Ga:Zn = 0:2:1, cooled at 10 K/ps", "note": "Over 16 of 16 sites, with a standard error of about 0.14. Hops were searched at 16 sites, which lets a form settle lower.", "r²SCAN": 0.63, "HSE06": 0.46, "DD-PBE0": -0.04, "HISS": 0.29, "HSE06, relaxed": 0.44}, {"member": "In:Ga:Zn = 0:1:1, cooled at 10 K/ps", "note": "Over 15 of 16 sites, with a standard error of about 0.10. At 3 of the 15 the trap is shallow in r²SCAN, and a larger cell may not hold it. Hops were searched at 16 sites, which lets a form settle lower.", "r²SCAN": 0.57, "HSE06": 0.37, "DD-PBE0": -0.11, "HISS": 0.16, "HSE06, relaxed": 0.35}, {"member": "In:Ga:Zn = 0:1:2, cooled at 30 K/ps", "note": "Over 14 of 14 sites, with a standard error of about 0.13. At 5 of the 14 the trap is shallow in r²SCAN, and a larger cell may not hold it. Hops were searched at 14 sites, which lets a form settle lower.", "r²SCAN": 0.42, "HSE06": 0.24, "DD-PBE0": -0.23, "HISS": 0.07, "HSE06, relaxed": 0.22}, {"member": "In:Ga:Zn = 0:1:5, cooled at 30 K/ps", "note": "Over 14 of 14 sites, with a standard error of about 0.11. At 4 of the 14 the trap is shallow in r²SCAN, and a larger cell may not hold it. Hops were searched at 14 sites, which lets a form settle lower.", "r²SCAN": 0.4, "HSE06": 0.23, "DD-PBE0": -0.19, "HISS": 0.06, "HSE06, relaxed": 0.21}], "agreement": {"margin": 0.19, "all methods": {"on_each_member's_sign": {"agree": 0, "disagree": 2, "too_close_to_tell": 4}, "on_each_pair's_order": {"agree": 0, "disagree": 0, "too_close_to_tell": 15}}, "HSE06 against r²SCAN": {"on_each_member's_sign": {"agree": 6, "disagree": 0}, "on_each_pair's_order": {"agree": 2, "disagree": 0, "too_close_to_tell": 13}, "mean_difference": -0.187, "mean_absolute_difference_as_percent_of_the_mean_size": 36.5, "mean_absolute_difference_in_changes_between_members_as_percent_of_their_mean_size": null}, "DD-PBE0 against r²SCAN": {"on_each_member's_sign": {"agree": 0, "disagree": 2, "too_close_to_tell": 4}, "on_each_pair's_order": {"agree": 0, "disagree": 0, "too_close_to_tell": 15}, "mean_difference": -0.663, "mean_absolute_difference_as_percent_of_the_mean_size": 129.6, "mean_absolute_difference_in_changes_between_members_as_percent_of_their_mean_size": null}, "HISS against r²SCAN": {"on_each_member's_sign": {"agree": 1, "disagree": 0, "too_close_to_tell": 5}, "on_each_pair's_order": {"agree": 2, "disagree": 0, "too_close_to_tell": 13}, "mean_difference": -0.382, "mean_absolute_difference_as_percent_of_the_mean_size": 74.6, "mean_absolute_difference_in_changes_between_members_as_percent_of_their_mean_size": null}, "HSE06, relaxed against r²SCAN": {"on_each_member's_sign": {"agree": 6, "disagree": 0}, "on_each_pair's_order": {"agree": 2, "disagree": 0, "too_close_to_tell": 13}, "mean_difference": -0.207, "mean_absolute_difference_as_percent_of_the_mean_size": 40.4, "mean_absolute_difference_in_changes_between_members_as_percent_of_their_mean_size": null}}}, {"quantity": "the mean over sites of the Fermi level at which the ion at charge +1 would take two electrons and part into a neutral vacancy and a distant ion, from the conduction edge, in eV", "methods_and_checks": ["Plane-wave PAW DFT in our DFT code, in periodic amorphous cells of about 72 metal atoms that a learned potential quenched and r²SCAN relaxed. r²SCAN found the structures, and the hybrids are single points there. DD-PBE0 has 1/ε∞ of exact exchange, and HISS is a double range-separated hybrid. Each site is an O that was chosen at random, apart from its cell's others. \"HSE06, relaxed\" is no single point, but has each structure converged again in HSE06. At each charge DFT relaxed starting structures about the site. Where a first round of those gave a form of the wanted sort, with an even number of electrons, a learned potential proposed more. The lowest form of that sort was taken, which needn't be the lowest in the cell. Where hops were searched, it then settled, step by step, into any lower minimum that it reaches with its charge kept, either over less than 0.2 eV or, if that minimum is no hop away, by a way no higher than its lowest hop. The film wasn't annealed about it. At +1 it's the ion F⁻ at the chosen O's site, or within 2.5 Å of it. At −1, r²SCAN searched for a form that traps two further electrons on metals, of which one lies within 4.2 Å of that site or of the ion. Where there is none, or the level (+1/−1) lies over the conduction edge, it's a shallow donor as far as this search shows, and any such trap is at most metastable. Its starts had the ion at or beside its site, so that form and level are for an ion that has had no time to diffuse away. Parting into a neutral vacancy and a distant ion is often lower, and is estimated apart, where both were calculated. That adds the vacancy's formation energy to that of the added ion that is its cell's lowest in r²SCAN, with no interaction or barrier. Charge 0 wasn't searched, since all three traps of one electron that we tested gave it to the band in a larger cell. A formation energy has the Fermi level at the same method's conduction edge, counts F from ½F₂ and O from ½O₂ at rest, and has Kumagai and Oba's correction for a charge's images. A level (q/q′) is the Fermi level at which those charges' lowest forms tie. Unless they say otherwise, levels are counted from the same method's conduction edge in the perfect cell, with its atoms at rest, so a positive one is in the band. The valence edge is that cell's highest filled level, and a level under it means that the holes would rather be in the band. Two charges' forms may lie at different places, and what is calculated from both then includes the energy of that move. A site that has no such form, as one that traps nothing, has no value. Two sites that lead to one form count once. The methods share their sites, so they can agree on a difference that is only the sites' scatter. At 30 sites of ten such defects in three compositions, r²SCAN's search was repeated with up to twice the starts and other random shakes. Of their 55 forms, 51 kept their energy within 0.05 eV. The other four differed by 0.3 to 0.5 eV (20 to 35% of r²SCAN's mean gap), two each way, so a search can miss a lower form. The two that fell were among the five traps beside F or Cl, so the level (+1/−1) may well be too high, there by 0.15 eV. In cells four times as large, relaxed again in r²SCAN at the lower cutoff and with no new search, 55 formation energies moved by 0.13 eV, and 39 levels by 0.12 (root mean squares; both about 9% of that gap). Those of charged added O, of two holes and of two trapped electrons moved by up to 0.5. At the same structures, 16 r²SCAN levels differed in VASP by 0.04 eV, and 47 formation energies by 0.08 (root mean squares; 3 and 6% of that gap). From each method's conduction edge, 27 two-electron levels of added O, and of N, F or Cl in an O's place, lay on average 0.60 eV higher in r²SCAN than in the RPA with G₀W₀'s edge, and 0.42 higher in HSE06 (20 and 14% of G₀W₀'s gap). DD-PBE0's and HISS's differed from the RPA's by 2 and 4% of it (root mean squares). No energy or level of this defect in an amorphous film was compared with a measurement, so those and their trends with composition are unchecked. In crystals, the enthalpies of making ZnF₂ and GaF₃ from their metals' oxides and F₂, with O₂ given off, were compared with measured ones, at 298 K and with r²SCAN's harmonic modes. HSE06's were 2.5% off (0.05 eV for each F; a root mean square), within our bar of 0.2 eV, r²SCAN's and DD-PBE0's 3%, and HISS's 6%. In crystalline In₂O₃ and ZnO, r²SCAN's search found no form that traps further electrons. That agrees with measured films of In₂O₃ and (Mg,Zn)O, in which F is a shallow donor, though most of their F gives no carrier. HSE06's gap of amorphous InGaZnO₄ is 21% under measured ones, and DD-PBE0's and HISS's are 8 to 9% over."], "members": [{"member": "In:Ga:Zn = 0:1:0, cooled at 10 K/ps", "note": "Over 14 of 16 sites, with a standard error of about 0.06. Hops were searched at 16 sites, which lets a form settle lower.", "r²SCAN": 0.16, "HSE06": -0.09, "DD-PBE0": -0.61, "HISS": -0.45, "HSE06, relaxed": -0.11}, {"member": "In:Ga:Zn = 0:5:1, cooled at 10 K/ps", "note": "Over 13 of 16 sites, with a standard error of about 0.08. Hops were searched at 16 sites, which lets a form settle lower.", "r²SCAN": 0.14, "HSE06": -0.09, "DD-PBE0": -0.6, "HISS": -0.4, "HSE06, relaxed": -0.11}, {"member": "In:Ga:Zn = 0:2:1, cooled at 10 K/ps", "note": "Over 14 of 16 sites, with a standard error of about 0.05. Hops were searched at 16 sites, which lets a form settle lower.", "r²SCAN": 0.38, "HSE06": 0.13, "DD-PBE0": -0.39, "HISS": -0.16, "HSE06, relaxed": 0.11}, {"member": "In:Ga:Zn = 0:1:1, cooled at 10 K/ps", "note": "Over 16 of 16 sites, with a standard error of about 0.07. Hops were searched at 16 sites, which lets a form settle lower.", "r²SCAN": 0.3, "HSE06": 0.05, "DD-PBE0": -0.46, "HISS": -0.27, "HSE06, relaxed": 0.03}, {"member": "In:Ga:Zn = 0:1:2, cooled at 30 K/ps", "note": "Over 12 of 14 sites, with a standard error of about 0.07. Hops were searched at 14 sites, which lets a form settle lower.", "r²SCAN": 0.46, "HSE06": 0.22, "DD-PBE0": -0.26, "HISS": -0.06, "HSE06, relaxed": 0.21}, {"member": "In:Ga:Zn = 0:1:5, cooled at 30 K/ps", "note": "Over 14 of 14 sites, with a standard error of about 0.05. Hops were searched at 14 sites, which lets a form settle lower.", "r²SCAN": 0.47, "HSE06": 0.23, "DD-PBE0": -0.21, "HISS": -0.07, "HSE06, relaxed": 0.21}], "agreement": {"margin": 0.12, "all methods": {"on_each_member's_sign": {"agree": 0, "disagree": 6}, "on_each_pair's_order": {"agree": 10, "disagree": 0, "too_close_to_tell": 5}}, "HSE06 against r²SCAN": {"on_each_member's_sign": {"agree": 3, "disagree": 0, "too_close_to_tell": 3}, "on_each_pair's_order": {"agree": 10, "disagree": 0, "too_close_to_tell": 5}, "mean_difference": -0.243, "mean_absolute_difference_as_percent_of_the_mean_size": 76.4, "mean_absolute_difference_in_changes_between_members_as_percent_of_their_mean_size": 5.3}, "DD-PBE0 against r²SCAN": {"on_each_member's_sign": {"agree": 0, "disagree": 6}, "on_each_pair's_order": {"agree": 10, "disagree": 0, "too_close_to_tell": 5}, "mean_difference": -0.74, "mean_absolute_difference_as_percent_of_the_mean_size": 232.5, "mean_absolute_difference_in_changes_between_members_as_percent_of_their_mean_size": 23.6}, "HISS against r²SCAN": {"on_each_member's_sign": {"agree": 0, "disagree": 4, "too_close_to_tell": 2}, "on_each_pair's_order": {"agree": 10, "disagree": 0, "too_close_to_tell": 5}, "mean_difference": -0.553, "mean_absolute_difference_as_percent_of_the_mean_size": 173.8, "mean_absolute_difference_in_changes_between_members_as_percent_of_their_mean_size": 20.5}, "HSE06, relaxed against r²SCAN": {"on_each_member's_sign": {"agree": 2, "disagree": 0, "too_close_to_tell": 4}, "on_each_pair's_order": {"agree": 10, "disagree": 0, "too_close_to_tell": 5}, "mean_difference": -0.262, "mean_absolute_difference_as_percent_of_the_mean_size": 82.2, "mean_absolute_difference_in_changes_between_members_as_percent_of_their_mean_size": 6.5}}}, {"quantity": "the mean over sites of the energy of filling the same site's vacancy from ½F₂, from charge 0 to +1, with electrons at the conduction edge, in eV", "methods_and_checks": ["Plane-wave PAW DFT in our DFT code, in periodic amorphous cells of about 72 metal atoms that a learned potential quenched and r²SCAN relaxed. r²SCAN found the structures, and the hybrids are single points there. DD-PBE0 has 1/ε∞ of exact exchange, and HISS is a double range-separated hybrid. Each site is an O that was chosen at random, apart from its cell's others. \"HSE06, relaxed\" is no single point, but has each structure converged again in HSE06. At each charge DFT relaxed starting structures about the site. Where a first round of those gave a form of the wanted sort, with an even number of electrons, a learned potential proposed more. The lowest form of that sort was taken, which needn't be the lowest in the cell. Where hops were searched, it then settled, step by step, into any lower minimum that it reaches with its charge kept, either over less than 0.2 eV or, if that minimum is no hop away, by a way no higher than its lowest hop. The film wasn't annealed about it. At +1 it's the ion F⁻ at the chosen O's site, or within 2.5 Å of it. At −1, r²SCAN searched for a form that traps two further electrons on metals, of which one lies within 4.2 Å of that site or of the ion. Where there is none, or the level (+1/−1) lies over the conduction edge, it's a shallow donor as far as this search shows, and any such trap is at most metastable. Its starts had the ion at or beside its site, so that form and level are for an ion that has had no time to diffuse away. Parting into a neutral vacancy and a distant ion is often lower, and is estimated apart, where both were calculated. That adds the vacancy's formation energy to that of the added ion that is its cell's lowest in r²SCAN, with no interaction or barrier. Charge 0 wasn't searched, since all three traps of one electron that we tested gave it to the band in a larger cell. A formation energy has the Fermi level at the same method's conduction edge, counts F from ½F₂ and O from ½O₂ at rest, and has Kumagai and Oba's correction for a charge's images. A level (q/q′) is the Fermi level at which those charges' lowest forms tie. Unless they say otherwise, levels are counted from the same method's conduction edge in the perfect cell, with its atoms at rest, so a positive one is in the band. The valence edge is that cell's highest filled level, and a level under it means that the holes would rather be in the band. Two charges' forms may lie at different places, and what is calculated from both then includes the energy of that move. A site that has no such form, as one that traps nothing, has no value. Two sites that lead to one form count once. The methods share their sites, so they can agree on a difference that is only the sites' scatter. At 30 sites of ten such defects in three compositions, r²SCAN's search was repeated with up to twice the starts and other random shakes. Of their 55 forms, 51 kept their energy within 0.05 eV. The other four differed by 0.3 to 0.5 eV (20 to 35% of r²SCAN's mean gap), two each way, so a search can miss a lower form. The two that fell were among the five traps beside F or Cl, so the level (+1/−1) may well be too high, there by 0.15 eV. In cells four times as large, relaxed again in r²SCAN at the lower cutoff and with no new search, 55 formation energies moved by 0.13 eV, and 39 levels by 0.12 (root mean squares; both about 9% of that gap). Those of charged added O, of two holes and of two trapped electrons moved by up to 0.5. At the same structures, 16 r²SCAN levels differed in VASP by 0.04 eV, and 47 formation energies by 0.08 (root mean squares; 3 and 6% of that gap). From each method's conduction edge, 27 two-electron levels of added O, and of N, F or Cl in an O's place, lay on average 0.60 eV higher in r²SCAN than in the RPA with G₀W₀'s edge, and 0.42 higher in HSE06 (20 and 14% of G₀W₀'s gap). DD-PBE0's and HISS's differed from the RPA's by 2 and 4% of it (root mean squares). No energy or level of this defect in an amorphous film was compared with a measurement, so those and their trends with composition are unchecked. In crystals, the enthalpies of making ZnF₂ and GaF₃ from their metals' oxides and F₂, with O₂ given off, were compared with measured ones, at 298 K and with r²SCAN's harmonic modes. HSE06's were 2.5% off (0.05 eV for each F; a root mean square), within our bar of 0.2 eV, r²SCAN's and DD-PBE0's 3%, and HISS's 6%. In crystalline In₂O₃ and ZnO, r²SCAN's search found no form that traps further electrons. That agrees with measured films of In₂O₃ and (Mg,Zn)O, in which F is a shallow donor, though most of their F gives no carrier. HSE06's gap of amorphous InGaZnO₄ is 21% under measured ones, and DD-PBE0's and HISS's are 8 to 9% over."], "members": [{"member": "In:Ga:Zn = 0:1:0, cooled at 10 K/ps", "note": "Over 14 of 16 sites, with a standard error of about 0.08. Hops were searched at 16 sites, which lets a form settle lower.", "r²SCAN": -4.12, "HSE06": -3.63, "DD-PBE0": -3.2, "HISS": -3.54, "HSE06, relaxed": -3.6}, {"member": "In:Ga:Zn = 0:5:1, cooled at 10 K/ps", "note": "Over 10 of 16 sites, with a standard error of about 0.18. Those that have it needn't be typical. Hops were searched at 16 sites, which lets a form settle lower.", "r²SCAN": -4.1, "HSE06": -3.64, "DD-PBE0": -3.22, "HISS": -3.61, "HSE06, relaxed": -3.61}, {"member": "In:Ga:Zn = 0:2:1, cooled at 10 K/ps", "note": "Over 14 of 16 sites, with a standard error of about 0.11. Hops were searched at 16 sites, which lets a form settle lower.", "r²SCAN": -4.37, "HSE06": -3.92, "DD-PBE0": -3.52, "HISS": -3.96, "HSE06, relaxed": -3.9}, {"member": "In:Ga:Zn = 0:1:1, cooled at 10 K/ps", "note": "Over 16 of 16 sites, with a standard error of about 0.10. Hops were searched at 16 sites, which lets a form settle lower.", "r²SCAN": -4.29, "HSE06": -3.85, "DD-PBE0": -3.47, "HISS": -3.91, "HSE06, relaxed": -3.82}, {"member": "In:Ga:Zn = 0:1:2, cooled at 30 K/ps", "note": "Over 12 of 14 sites, with a standard error of about 0.11. Hops were searched at 14 sites, which lets a form settle lower.", "r²SCAN": -4.51, "HSE06": -4.09, "DD-PBE0": -3.71, "HISS": -4.16, "HSE06, relaxed": -4.06}, {"member": "In:Ga:Zn = 0:1:5, cooled at 30 K/ps", "note": "Over 14 of 14 sites, with a standard error of about 0.09. Hops were searched at 14 sites, which lets a form settle lower.", "r²SCAN": -4.46, "HSE06": -4.03, "DD-PBE0": -3.68, "HISS": -4.1, "HSE06, relaxed": -4.01}], "agreement": {"margin": 0.26, "all methods": {"on_each_member's_sign": {"agree": 6, "disagree": 0}, "on_each_pair's_order": {"agree": 5, "disagree": 0, "too_close_to_tell": 10}}, "HSE06 against r²SCAN": {"on_each_member's_sign": {"agree": 6, "disagree": 0}, "on_each_pair's_order": {"agree": 5, "disagree": 0, "too_close_to_tell": 10}, "mean_difference": 0.448, "mean_absolute_difference_as_percent_of_the_mean_size": 10.4, "mean_absolute_difference_in_changes_between_members_as_percent_of_their_mean_size": null}, "DD-PBE0 against r²SCAN": {"on_each_member's_sign": {"agree": 6, "disagree": 0}, "on_each_pair's_order": {"agree": 5, "disagree": 0, "too_close_to_tell": 10}, "mean_difference": 0.842, "mean_absolute_difference_as_percent_of_the_mean_size": 19.5, "mean_absolute_difference_in_changes_between_members_as_percent_of_their_mean_size": null}, "HISS against r²SCAN": {"on_each_member's_sign": {"agree": 6, "disagree": 0}, "on_each_pair's_order": {"agree": 5, "disagree": 0, "too_close_to_tell": 10}, "mean_difference": 0.428, "mean_absolute_difference_as_percent_of_the_mean_size": 9.9, "mean_absolute_difference_in_changes_between_members_as_percent_of_their_mean_size": null}, "HSE06, relaxed against r²SCAN": {"on_each_member's_sign": {"agree": 6, "disagree": 0}, "on_each_pair's_order": {"agree": 5, "disagree": 0, "too_close_to_tell": 10}, "mean_difference": 0.475, "mean_absolute_difference_as_percent_of_the_mean_size": 11.0, "mean_absolute_difference_in_changes_between_members_as_percent_of_their_mean_size": null}}}, {"quantity": "the mean over sites of the energy of filling the same site's vacancy from ½F₂, from charge +2 to +1, with electrons at the conduction edge, in eV", "methods_and_checks": ["Plane-wave PAW DFT in our DFT code, in periodic amorphous cells of about 72 metal atoms that a learned potential quenched and r²SCAN relaxed. r²SCAN found the structures, and the hybrids are single points there. DD-PBE0 has 1/ε∞ of exact exchange, and HISS is a double range-separated hybrid. Each site is an O that was chosen at random, apart from its cell's others. \"HSE06, relaxed\" is no single point, but has each structure converged again in HSE06. At each charge DFT relaxed starting structures about the site. Where a first round of those gave a form of the wanted sort, with an even number of electrons, a learned potential proposed more. The lowest form of that sort was taken, which needn't be the lowest in the cell. Where hops were searched, it then settled, step by step, into any lower minimum that it reaches with its charge kept, either over less than 0.2 eV or, if that minimum is no hop away, by a way no higher than its lowest hop. The film wasn't annealed about it. At +1 it's the ion F⁻ at the chosen O's site, or within 2.5 Å of it. At −1, r²SCAN searched for a form that traps two further electrons on metals, of which one lies within 4.2 Å of that site or of the ion. Where there is none, or the level (+1/−1) lies over the conduction edge, it's a shallow donor as far as this search shows, and any such trap is at most metastable. Its starts had the ion at or beside its site, so that form and level are for an ion that has had no time to diffuse away. Parting into a neutral vacancy and a distant ion is often lower, and is estimated apart, where both were calculated. That adds the vacancy's formation energy to that of the added ion that is its cell's lowest in r²SCAN, with no interaction or barrier. Charge 0 wasn't searched, since all three traps of one electron that we tested gave it to the band in a larger cell. A formation energy has the Fermi level at the same method's conduction edge, counts F from ½F₂ and O from ½O₂ at rest, and has Kumagai and Oba's correction for a charge's images. A level (q/q′) is the Fermi level at which those charges' lowest forms tie. Unless they say otherwise, levels are counted from the same method's conduction edge in the perfect cell, with its atoms at rest, so a positive one is in the band. The valence edge is that cell's highest filled level, and a level under it means that the holes would rather be in the band. Two charges' forms may lie at different places, and what is calculated from both then includes the energy of that move. A site that has no such form, as one that traps nothing, has no value. Two sites that lead to one form count once. The methods share their sites, so they can agree on a difference that is only the sites' scatter. At 30 sites of ten such defects in three compositions, r²SCAN's search was repeated with up to twice the starts and other random shakes. Of their 55 forms, 51 kept their energy within 0.05 eV. The other four differed by 0.3 to 0.5 eV (20 to 35% of r²SCAN's mean gap), two each way, so a search can miss a lower form. The two that fell were among the five traps beside F or Cl, so the level (+1/−1) may well be too high, there by 0.15 eV. In cells four times as large, relaxed again in r²SCAN at the lower cutoff and with no new search, 55 formation energies moved by 0.13 eV, and 39 levels by 0.12 (root mean squares; both about 9% of that gap). Those of charged added O, of two holes and of two trapped electrons moved by up to 0.5. At the same structures, 16 r²SCAN levels differed in VASP by 0.04 eV, and 47 formation energies by 0.08 (root mean squares; 3 and 6% of that gap). From each method's conduction edge, 27 two-electron levels of added O, and of N, F or Cl in an O's place, lay on average 0.60 eV higher in r²SCAN than in the RPA with G₀W₀'s edge, and 0.42 higher in HSE06 (20 and 14% of G₀W₀'s gap). DD-PBE0's and HISS's differed from the RPA's by 2 and 4% of it (root mean squares). No energy or level of this defect in an amorphous film was compared with a measurement, so those and their trends with composition are unchecked. In crystals, the enthalpies of making ZnF₂ and GaF₃ from their metals' oxides and F₂, with O₂ given off, were compared with measured ones, at 298 K and with r²SCAN's harmonic modes. HSE06's were 2.5% off (0.05 eV for each F; a root mean square), within our bar of 0.2 eV, r²SCAN's and DD-PBE0's 3%, and HISS's 6%. In crystalline In₂O₃ and ZnO, r²SCAN's search found no form that traps further electrons. That agrees with measured films of In₂O₃ and (Mg,Zn)O, in which F is a shallow donor, though most of their F gives no carrier. HSE06's gap of amorphous InGaZnO₄ is 21% under measured ones, and DD-PBE0's and HISS's are 8 to 9% over."], "members": [{"member": "In:Ga:Zn = 0:1:0, cooled at 10 K/ps", "note": "Over 13 of 16 sites, with a standard error of about 0.16. Hops were searched at 16 sites, which lets a form settle lower.", "r²SCAN": -5.25, "HSE06": -5.27, "DD-PBE0": -5.89, "HISS": -5.95, "HSE06, relaxed": -5.3}, {"member": "In:Ga:Zn = 0:5:1, cooled at 10 K/ps", "note": "Over 10 of 16 sites, with a standard error of about 0.14. Those that have it needn't be typical. Hops were searched at 16 sites, which lets a form settle lower.", "r²SCAN": -5.09, "HSE06": -5.17, "DD-PBE0": -5.83, "HISS": -5.92, "HSE06, relaxed": -5.19}, {"member": "In:Ga:Zn = 0:2:1, cooled at 10 K/ps", "note": "Over 13 of 16 sites, with a standard error of about 0.14. Hops were searched at 16 sites, which lets a form settle lower.", "r²SCAN": -4.81, "HSE06": -4.88, "DD-PBE0": -5.53, "HISS": -5.57, "HSE06, relaxed": -4.89}, {"member": "In:Ga:Zn = 0:1:1, cooled at 10 K/ps", "note": "Over 16 of 16 sites, with a standard error of about 0.15. Hops were searched at 16 sites, which lets a form settle lower.", "r²SCAN": -4.97, "HSE06": -5.08, "DD-PBE0": -5.7, "HISS": -5.77, "HSE06, relaxed": -5.08}, {"member": "In:Ga:Zn = 0:1:2, cooled at 30 K/ps", "note": "Over 12 of 14 sites, with a standard error of about 0.13. Hops were searched at 14 sites, which lets a form settle lower.", "r²SCAN": -4.9, "HSE06": -5.04, "DD-PBE0": -5.65, "HISS": -5.77, "HSE06, relaxed": -5.04}, {"member": "In:Ga:Zn = 0:1:5, cooled at 30 K/ps", "note": "Over 14 of 14 sites, with a standard error of about 0.14. Hops were searched at 14 sites, which lets a form settle lower.", "r²SCAN": -4.82, "HSE06": -4.94, "DD-PBE0": -5.47, "HISS": -5.63, "HSE06, relaxed": -4.94}], "agreement": {"margin": 0.23, "all methods": {"on_each_member's_sign": {"agree": 6, "disagree": 0}, "on_each_pair's_order": {"agree": 3, "disagree": 0, "too_close_to_tell": 12}}, "HSE06 against r²SCAN": {"on_each_member's_sign": {"agree": 6, "disagree": 0}, "on_each_pair's_order": {"agree": 3, "disagree": 0, "too_close_to_tell": 12}, "mean_difference": -0.09, "mean_absolute_difference_as_percent_of_the_mean_size": 1.8, "mean_absolute_difference_in_changes_between_members_as_percent_of_their_mean_size": null}, "DD-PBE0 against r²SCAN": {"on_each_member's_sign": {"agree": 6, "disagree": 0}, "on_each_pair's_order": {"agree": 5, "disagree": 0, "too_close_to_tell": 10}, "mean_difference": -0.705, "mean_absolute_difference_as_percent_of_the_mean_size": 14.2, "mean_absolute_difference_in_changes_between_members_as_percent_of_their_mean_size": null}, "HISS against r²SCAN": {"on_each_member's_sign": {"agree": 6, "disagree": 0}, "on_each_pair's_order": {"agree": 4, "disagree": 0, "too_close_to_tell": 11}, "mean_difference": -0.795, "mean_absolute_difference_as_percent_of_the_mean_size": 16.0, "mean_absolute_difference_in_changes_between_members_as_percent_of_their_mean_size": null}, "HSE06, relaxed against r²SCAN": {"on_each_member's_sign": {"agree": 6, "disagree": 0}, "on_each_pair's_order": {"agree": 5, "disagree": 0, "too_close_to_tell": 10}, "mean_difference": -0.1, "mean_absolute_difference_as_percent_of_the_mean_size": 2.0, "mean_absolute_difference_in_changes_between_members_as_percent_of_their_mean_size": null}}}]}